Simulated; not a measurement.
{"material": "amorphous SiO₂/largely crystalline HfO₂ with an oxide layer of 75% Sn and 25% Y", "family": "dipole layers between amorphous silica and largely crystalline hafnia", "design": {"dopant": "Sn", "codopant": "Y", "share": 25}, "added_cations_1e14_per_cm2": {"Sn": 5.44, "Y": 1.81}, "method": "Learned potentials made this structure. NEP89 quenched the two films, and PET-MAD relaxed them, and then, with every mass set to 25 u, melted the middle of the stack at 5000 K, held it at 3200 K for 4.5 ps, cooled it to 1400 K in 9 ps and then to 100 K, and relaxed it. r²SCAN at 500 eV (PAW, Γ point, dipole correction) then relaxed it for up to 12 steps, towards 0.12 eV/Å. Atoms tagged 0 stayed where the potentials put them, and those tagged 2 moved as one body. The undoped stacks' and crystalline oxides' values were calculated beforehand in the DFT code, with the same PAW files. A threshold shift is the vacuum step of a blank, which is the same stack with a layer of HfO₂, less this stack's.", "check_against_measurements": "This method missed its check: for six elements, differences between mean shifts were 0.32 V off, where 0.25 was allowed and predicting no change gives 0.44. That supports a large change's direction, and not its size. The other quantities are unchecked. No measured shift was compared for Sn. Measured with Y alone, in other stacks: −0.14 V for 0.1 nm of its oxide, and −0.22 V for 0.7 nm (Zheng et al., IEEE Transactions on Electron Devices, 2022).", "limits": "There is no silicon channel, gate metal or fixed charge, and the layer was put at the interface by hand. The potentials have no explicit long-range electrostatics. PET-MAD's energies favour large dipoles more than r²SCAN's do, so it probably exaggerates differences between layers. The slab's free faces can set its gap. The melt's height is fixed by an assumed volume for each oxide, which the added thickness mostly repeats.", "note": "This is one small glass. Its step scatters from glass to glass by 0.6 to 1.2 V, depending on the layer, so only the mean of many is a prediction. A state's shares are as the DFT code divides it among the atoms, and another division would give other shares.", "zero_of_the_shifts": "The blank only adds HfO₂ to HfO₂, which should shift nothing, yet its vacuum step lies 0.26 ± 0.05 V from that of the stack with no layer, for an unknown cause. So the zero of these shifts is unsure by about that much, and those from the blank were mostly more negative than the measured ones. This layer's mean shift is negative from the blank and positive from the stack with no layer, so the calculation doesn't show which way it moves a threshold.", "threshold_shift_of_all_cells_V": {"mean": -0.056, "standard_error": 0.067, "cells": 123, "mean_from_the_stack_with_no_layer": 0.187}, "left_out_of_the_mean_because": "the gap was under 0.2 eV", "r2SCAN": {"vacuum_step_hafnia_less_silica_eV": -1.188, "slab_gap_eV": 0.026, "highest_filled_state_shares": {"O": 0.9, "Si": 0.01, "Hf": 0.01, "Sn": 0.07, "Y": 0.0}, "lowest_empty_state_shares": {"O": 0.95, "Si": 0.01, "Hf": 0.03, "Sn": 0.02, "Y": 0.0}, "threshold_shift_V": 0.161, "largest_force_left_eV_per_angstrom": 0.188, "dopants": {"Sn": {"effective_coordination_number": 4.4, "oxygen_bond_angstrom": 2.029, "share_of_its_oxygens_on_Si": 0.43, "share_of_its_oxygens_on_Hf": 0.43}, "Y": {"effective_coordination_number": 5.02, "oxygen_bond_angstrom": 2.284, "share_of_its_oxygens_on_Si": 0.45, "share_of_its_oxygens_on_Hf": 0.55}}, "Si_O_Si_bridges": 40, "oxygens_on_one_Si": 16, "O_O_bonds": 0}, "structure_from_the_learned_potentials": {"cell_angstrom": [10.5, 10.5, 29.0], "elements": "O Si O Si O O O O O O Si O Si O O O O Si O Si O O O Si O O Si O O O O Si Si Si O O Si O Si O O O O O O O Si Si Si O Si O Si Si O Si O O O O Si O Si Si O O O O O O Si O O Hf O O O O O O O Hf O O Hf O O Hf Hf Hf Hf O O O O O Hf O O O O O Hf O Hf Hf Hf O Hf O Hf Hf O O O Hf O Hf Hf O O O O Hf O O O O O O Hf O O Hf O O Hf O O Hf Hf O O O O Sn Sn O O O O O O O O Y Y O Sn Sn O Sn O O Sn O O", "tags": "10001100010110110101101110011001111100011100111000100111100001000000010011211212221112221112221121211221212112211211211221221222211222112112221111111111111111111111111", "positions_angstrom": [[1.504, 3.496, 9.83], [8.499, 0.38, 6.281], [6.005, 5.307, 7.873], [9.253, 5.872, 6.816], [9.191, 0.472, 11.998], [6.664, 3.735, 10.006], [2.183, 1.842, 8.062], [8.112, 10.235, 7.724], [0.698, 2.908, 6.141], [6.028, 8.959, 9.09], [9.8, 2.844, 6.988], [8.34, 7.703, 10.305], [1.032, 2.052, 9.177], [5.594, 0.103, 7.255], [3.547, 2.439, 11.21], [8.732, 8.278, 12.714], [1.512, 9.627, 7.73], [5.72, 9.68, 10.53], [10.091, 1.973, 8.325], [9.36, 6.623, 9.676], [4.172, 4.169, 9.373], [7.318, 10.379, 5.269], [6.516, 0.577, 9.934], [3.005, 3.78, 10.44], [4.253, 10.082, 11.009], [7.854, 5.862, 5.984], [1.434, 7.113, 5.967], [1.123, 7.963, 19.477], [2.13, 7.3, 12.12], [1.994, 0.681, 5.701], [9.397, 4.352, 7.355], [4.865, 8.018, 18.349], [9.8, 9.56, 12.461], [2.933, 6.04, 12.771], [2.082, 2.055, 15.362], [2.521, 8.358, 9.742], [5.011, 2.874, 6.066], [5.503, 6.865, 5.766], [4.252, 7.87, 5.774], [4.784, 0.645, 15.835], [4.128, 6.758, 15.509], [1.178, 0.917, 10.298], [9.069, 6.907, 8.079], [4.816, 9.271, 5.058], [0.401, 6.916, 10.034], [7.354, 6.054, 12.079], [8.663, 4.959, 12.004], [2.5, 8.381, 8.122], [2.096, 2.129, 6.457], [8.59, 2.023, 6.259], [1.382, 7.895, 10.845], [5.71, 4.23, 5.485], [5.738, 3.947, 8.75], [5.346, 6.532, 14.454], [8.003, 3.444, 12.362], [7.571, 7.659, 11.727], [4.497, 6.498, 12.992], [1.685, 7.072, 7.586], [0.053, 6.23, 5.848], [9.991, 10.393, 5.975], [1.025, 9.971, 6.2], [9.113, 5.181, 10.434], [6.66, 10.376, 8.437], [6.28, 5.552, 6.272], [3.852, 8.416, 7.241], [5.303, 1.534, 5.184], [3.381, 3.003, 6.032], [5.571, 2.79, 7.611], [1.128, 8.597, 5.372], [2.206, 5.52, 14.113], [5.718, 0.02, 5.632], [2.946, 6.941, 5.281], [2.162, 0.15, 13.231], [10.064, 1.491, 19.744], [6.435, 9.294, 22.122], [1.204, 9.846, 16.334], [4.972, 2.8, 19.675], [6.432, 4.047, 22.124], [1.373, 0.162, 20.211], [8.185, 3.721, 23.934], [8.185, 8.972, 23.935], [4.683, 5.161, 22.417], [4.274, 5.291, 20.301], [1.256, 2.677, 20.056], [1.259, 4.18, 18.582], [9.934, 9.295, 22.119], [1.191, 1.279, 23.882], [8.183, 10.41, 22.409], [2.227, 6.316, 16.089], [1.532, 9.647, 18.279], [4.667, 4.585, 18.498], [9.937, 1.32, 21.928], [4.685, 1.279, 23.881], [2.931, 4.048, 22.124], [6.648, 4.142, 18.002], [1.22, 5.425, 20.313], [4.685, 10.409, 22.41], [4.489, 8.046, 19.954], [1.182, 3.719, 23.942], [8.709, 7.849, 18.858], [10.083, 2.079, 14.371], [6.434, 6.571, 21.932], [2.933, 7.825, 23.514], [8.458, 5.313, 20.242], [2.933, 2.572, 23.509], [3.117, 1.658, 19.864], [9.934, 2.574, 23.51], [2.904, 4.926, 11.569], [6.445, 1.476, 19.788], [1.18, 8.972, 23.936], [1.184, 5.16, 22.417], [9.963, 6.726, 19.829], [10.022, 10.461, 18.417], [2.936, 1.325, 21.922], [8.057, 0.037, 20.241], [2.897, 6.88, 19.847], [4.68, 3.719, 23.938], [8.03, 9.579, 18.388], [3.547, 1.943, 16.592], [9.937, 4.044, 22.123], [8.177, 1.282, 23.879], [3.021, 3.143, 18.304], [1.19, 6.532, 23.886], [1.183, 10.411, 22.409], [3.228, 8.265, 17.858], [2.938, 6.575, 21.93], [2.932, 9.299, 22.127], [9.934, 6.571, 21.932], [8.186, 6.531, 23.887], [5.27, 6.476, 18.004], [8.564, 4.2, 18.565], [6.432, 1.322, 21.923], [4.685, 8.969, 23.935], [6.435, 7.823, 23.514], [10.219, 9.601, 14.035], [10.156, 5.496, 18.278], [9.934, 7.827, 23.511], [4.726, 0.359, 20.313], [10.128, 2.902, 18.178], [6.432, 2.574, 23.507], [8.186, 5.161, 22.414], [4.684, 6.528, 23.891], [8.556, 4.606, 16.255], [7.253, 2.299, 15.135], [2.738, 5.714, 18.151], [6.698, 0.389, 15.858], [2.722, 0.683, 11.503], [0.308, 6.819, 15.62], [6.964, 0.985, 17.858], [6.33, 8.676, 11.667], [1.491, 4.487, 16.476], [5.936, 4.974, 14.41], [6.058, 9.026, 17.988], [4.729, 3.573, 16.483], [6.679, 7.439, 14.624], [8.867, 7.911, 15.049], [10.419, 4.422, 15.032], [2.901, 0.65, 18.113], [8.374, 1.642, 13.442], [6.653, 4.012, 15.954], [8.18, 9.558, 16.322], [0.964, 0.543, 14.787], [7.246, 0.096, 13.919], [8.231, 2.593, 19.848], [5.836, 3.883, 11.937], [9.698, 5.306, 13.143], [0.452, 9.102, 11.412]]}, "structure_after_r2SCAN": {"cell_angstrom": [10.5, 10.5, 29.0], "elements": "O Si O Si O O O O O O Si O Si O O O O Si O Si O O O Si O O Si O O O O Si Si Si O O Si O Si O O O O O O O Si Si Si O Si O Si Si O Si O O O O Si O Si Si O O O O O O Si O O Hf O O O O O O O Hf O O Hf O O Hf Hf Hf Hf O O O O O Hf O O O O O Hf O Hf Hf Hf O Hf O Hf Hf O O O Hf O Hf Hf O O O O Hf O O O O O O Hf O O Hf O O Hf O O Hf Hf O O O O Sn Sn O O O O O O O O Y Y O Sn Sn O Sn O O Sn O O", "tags": "10001100010110110101101110011001111100011100111000100111100001000000010011211212221112221112221121211221212112211211211221221222211222112112221111111111111111111111111", "positions_angstrom": [[1.524, 3.578, 9.792], [8.499, 0.38, 6.281], [6.005, 5.307, 7.873], [9.253, 5.872, 6.816], [9.226, 0.665, 11.916], [6.644, 3.754, 10.034], [2.183, 1.842, 8.062], [8.112, 10.235, 7.724], [0.698, 2.908, 6.141], [6.05, 8.971, 9.124], [9.8, 2.844, 6.988], [8.462, 7.848, 10.318], [1.038, 2.117, 9.165], [5.594, 0.103, 7.255], [3.612, 2.584, 11.195], [8.937, 8.516, 12.715], [1.512, 9.627, 7.73], [5.804, 9.732, 10.552], [10.091, 1.973, 8.325], [9.417, 6.724, 9.663], [4.17, 4.218, 9.286], [7.318, 10.379, 5.269], [6.545, 0.624, 9.912], [3.03, 3.881, 10.377], [4.337, 10.111, 11.064], [7.854, 5.862, 5.984], [1.434, 7.113, 5.967], [1.508, 8.804, 19.341], [2.227, 7.462, 12.097], [1.994, 0.681, 5.701], [9.397, 4.352, 7.355], [5.328, 8.842, 18.111], [9.948, 9.811, 12.382], [3.091, 6.205, 12.635], [2.066, 2.652, 15.206], [2.601, 8.424, 9.727], [5.011, 2.874, 6.066], [5.503, 6.865, 5.766], [4.252, 7.87, 5.774], [4.889, 1.417, 15.735], [4.297, 7.307, 15.264], [1.229, 1.033, 10.335], [9.069, 6.907, 8.079], [4.816, 9.271, 5.058], [0.452, 7.042, 10.052], [7.632, 6.234, 12.158], [8.838, 5.065, 11.975], [2.5, 8.381, 8.122], [2.096, 2.129, 6.457], [8.59, 2.023, 6.259], [1.454, 8.025, 10.822], [5.71, 4.23, 5.485], [5.738, 3.947, 8.75], [5.516, 6.919, 14.266], [8.068, 3.601, 12.317], [7.766, 7.829, 11.776], [4.661, 6.654, 12.831], [1.685, 7.072, 7.586], [0.053, 6.23, 5.848], [9.991, 10.393, 5.975], [1.025, 9.971, 6.2], [9.164, 5.27, 10.378], [6.66, 10.376, 8.437], [6.28, 5.552, 6.272], [3.852, 8.416, 7.241], [5.303, 1.534, 5.184], [3.381, 3.003, 6.032], [5.571, 2.79, 7.611], [1.128, 8.597, 5.372], [2.405, 5.703, 14.01], [5.718, 0.02, 5.632], [2.946, 6.941, 5.281], [2.468, 0.479, 13.252], [10.464, 2.369, 19.63], [6.856, 10.195, 21.946], [1.545, 10.341, 16.254], [5.332, 3.658, 19.553], [6.853, 4.948, 21.948], [1.736, 1.032, 20.061], [8.606, 4.622, 23.759], [8.605, 9.873, 23.76], [5.103, 6.062, 22.241], [4.687, 6.184, 20.065], [1.649, 3.555, 19.958], [1.61, 5.013, 18.478], [10.354, 10.196, 21.943], [1.612, 2.18, 23.706], [8.604, 11.311, 22.233], [2.384, 6.804, 15.793], [1.893, 10.459, 18.186], [5.022, 5.37, 18.266], [10.357, 2.221, 21.752], [5.106, 2.18, 23.706], [3.352, 4.949, 21.948], [7.0, 4.955, 17.823], [1.654, 6.332, 20.131], [5.106, 11.31, 22.234], [5.171, 8.774, 19.767], [1.602, 4.62, 23.766], [9.061, 8.738, 18.736], [10.202, 2.276, 14.235], [6.855, 7.472, 21.757], [3.354, 8.726, 23.338], [8.84, 6.18, 20.058], [3.354, 3.473, 23.333], [3.495, 2.524, 19.7], [10.355, 3.475, 23.334], [2.999, 5.082, 11.462], [6.853, 2.358, 19.634], [1.6, 9.873, 23.76], [1.604, 6.06, 22.241], [10.324, 7.57, 19.656], [10.439, 11.358, 18.226], [3.357, 2.226, 21.746], [8.5, 0.937, 20.065], [3.302, 7.716, 19.641], [5.1, 4.62, 23.762], [8.587, 10.51, 18.194], [3.664, 2.754, 16.379], [10.358, 4.945, 21.947], [8.597, 2.183, 23.704], [3.376, 3.988, 18.16], [1.611, 7.432, 23.71], [1.603, 11.312, 22.233], [3.694, 9.204, 17.982], [3.359, 7.476, 21.754], [3.353, 10.2, 21.951], [10.354, 7.472, 21.756], [8.606, 7.432, 23.712], [5.619, 7.304, 17.71], [8.932, 5.017, 18.385], [6.853, 2.222, 21.748], [5.106, 9.869, 23.76], [6.855, 8.724, 23.338], [10.418, 9.974, 13.935], [10.51, 6.34, 18.099], [10.355, 8.728, 23.336], [5.12, 1.188, 20.103], [10.514, 3.722, 18.076], [6.852, 3.474, 23.331], [8.606, 6.062, 22.239], [5.105, 7.429, 23.716], [8.948, 4.995, 16.088], [7.453, 2.662, 15.046], [3.048, 6.565, 17.903], [6.749, 0.809, 15.884], [2.848, 0.793, 11.419], [0.587, 7.519, 15.43], [7.285, 1.734, 17.738], [6.497, 8.814, 11.707], [1.752, 5.024, 16.385], [6.246, 5.437, 14.346], [6.393, 9.861, 17.474], [5.072, 4.218, 16.366], [6.841, 7.853, 14.41], [9.102, 8.446, 15.05], [10.837, 4.399, 14.853], [3.176, 1.521, 17.944], [8.458, 1.822, 13.394], [7.038, 4.428, 15.83], [8.6, 10.277, 16.173], [1.187, 0.915, 14.666], [7.205, 0.39, 13.937], [8.608, 3.472, 19.694], [5.936, 3.96, 11.939], [10.017, 5.225, 13.005], [0.611, 9.293, 11.387]]}, "run_times": ["melt and quench of 2 cells with the learned potential PET-MAD, 64 runs (167 atoms): 2,192 to 5,399 s each on 4 vCPUs (AMD EPYC, Intel Xeon).", "r²SCAN relaxation, 127 runs (167 atoms): 117 to 1,279 s each on 16 vCPUs (AMD EPYC, Intel Xeon).", "HSE06 single point, 4 runs (167 atoms): 496 to 995 s each on 16 vCPUs (AMD EPYC, Intel Xeon)."]}